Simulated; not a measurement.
{"formula": "Sr3TeSe2", "space_group": "P-3m1", "property": "electronic permittivity and Born charges", "method": {"name": "HSE06 perturbation theory, with the ions held, on the structure from r²SCAN+rVV10", "program": "dft", "known_error": "In our tests of HSE06 on 19 crystals without moments, the electronic permittivity was typically 2% from the measured one, and at worst 35% too low."}, "notes": ["The indices and the reflectance, at normal incidence, hold well below the gap and above the vibrations, and the polarisability is by Clausius and Mossotti's relation. A single permittivity is a mean over directions, and the single index and the reflectance follow from the mean electronic permittivity. The principal indices are listed lowest first, and the birefringence is their spread.", "Tensors have x along a and y in the plane of a and b, and a Born tensor is that of the atom at its site's listed position, with a row for each direction of the field. An element's sites are numbered in the structure's order.", "The structure's stability wasn't tested in HSE06.", "The values leave out spin–orbit coupling.", "The remaining notes are on the crystal's structure and ground state.", "The gap in r²SCAN+rVV10 is typically 20 to 30% too narrow, by our tests.", "With spin–orbit coupling a gap in r²SCAN+rVV10 is usually too narrow, so it needn't be nearer the real one than the gap without."], "caution": "Some of these results are doubtful; see the notes after them.", "values": {"electronic_permittivity": 4.92, "refractive_index": 2.22, "principal_refractive_indices": [2.213, 2.221, 2.221], "birefringence": 0.008, "reflectance_below_the_gap": 0.143, "electronic_polarisability_Å3_per_formula_unit": 26.4, "electronic_permittivity_tensor": [[4.93, 0, 0], [0, 4.93, 0], [0, 0, 4.9]], "born_charges_e": [{"site": "Sr1", "mean": 2.41, "tensor": [[2.39, 0, 0], [0, 2.39, 0], [0, 0, 2.44]]}, {"site": "Sr2", "mean": 2.33}, {"site": "Te", "mean": -2.24}, {"site": "Se", "mean": -2.42, "tensor": [[-2.41, 0, 0], [0, -2.41, 0], [0, 0, -2.43]]}]}, "structure": {"cell": {"a": 4.51, "c": 11.07}, "sites": [["Sr", "1a", 0, 0, 0], ["Sr", "2d", "1/3", "2/3", 0.3195], ["Te", "1b", 0, 0, 0.5], ["Se", "2d", "1/3", "2/3", 0.8403]], "relaxed_in": "r²SCAN+rVV10", "starting_structure": "a calculated one from the Open Quantum Materials Database"}, "ground_state": {"method": "r²SCAN+rVV10", "program": "dft", "energy_above_hull_meV_per_atom": 15, "magnetic_order": "none"}, "notes_on_the_results": {"notes": ["Those differ slightly, which adds to the error of any difference between the runs, and can by itself fail a check.", "The field's k-mesh was a little too coarse. So HSE06's response is corrected by two thirds of the change that r²SCAN shows from that mesh to a converged one, since HSE06's electronic permittivity changed by about that share in our tests. Uncorrected, the mean electronic permittivity is 4.87."]}, "run_times": {"this_property": ["HSE06 single point (6 atoms, 36 k-points): 15 s on 16 vCPUs (Intel Xeon).", "HSE06 DFPT permittivity and Born charges with their ground state (6 atoms, 36 k-points): 4.4 min on 16 vCPUs (Intel Xeon).", "r²SCAN DFPT permittivity and Born charges with their ground state (6 atoms, 36 k-points): 38 s on 4 vCPUs (Intel Xeon).", "r²SCAN DFPT permittivity and Born charges with their ground state (6 atoms, 72 k-points, further k-points of its own for the field's response): 45 s on 4 vCPUs (AMD EPYC).", "Together these used 80 vCPU-minutes."]}}